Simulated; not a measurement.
{"material": "amorphous SiO₂/largely crystalline HfO₂ with an oxide layer of 75% Sr and 25% Ge", "family": "dipole layers between amorphous silica and largely crystalline hafnia", "design": {"dopant": "Ge", "codopant": "Sr", "share": 75}, "added_cations_1e14_per_cm2": {"Ge": 1.81, "Sr": 5.44}, "method": "Learned potentials made this structure. NEP89 quenched the two films, and PET-MAD relaxed them, and then, with every mass set to 25 u, melted the middle of the stack at 5000 K, held it at 3200 K for 4.5 ps, cooled it to 1400 K in 9 ps and then to 100 K, and relaxed it. r²SCAN at 500 eV (PAW, Γ point, dipole correction) then relaxed it for up to 12 steps, towards 0.12 eV/Å. Atoms tagged 0 stayed where the potentials put them, and those tagged 2 moved as one body. The undoped stacks' and crystalline oxides' values were calculated beforehand in the DFT code, with the same PAW files. A threshold shift is the vacuum step of a blank, which is the same stack with a layer of HfO₂, less this stack's.", "check_against_measurements": "This method missed its check: for six elements, differences between mean shifts were 0.32 V off, where 0.25 was allowed and predicting no change gives 0.44. That supports a large change's direction, and not its size. The other quantities are unchecked. No measured shift was compared for Ge. Measured with Sr alone, in other stacks: the most negative of five caps of unknown dose (Kirsch et al., Applied Physics Letters, 2008), whose shifts were 0.25 to 0.6 V in size (Sivasubramani et al., VLSI Symposium 2007).", "limits": "There is no silicon channel, gate metal or fixed charge, and the layer was put at the interface by hand. The potentials have no explicit long-range electrostatics. PET-MAD's energies favour large dipoles more than r²SCAN's do, so it probably exaggerates differences between layers. The slab's free faces can set its gap. The melt's height is fixed by an assumed volume for each oxide, which the added thickness mostly repeats.", "note": "This is one small glass. Its step scatters from glass to glass by 0.6 to 1.2 V, depending on the layer, so only the mean of many is a prediction. A state's shares are as the DFT code divides it among the atoms, and another division would give other shares.", "zero_of_the_shifts": "The blank only adds HfO₂ to HfO₂, which should shift nothing, yet its vacuum step lies 0.26 ± 0.05 V from that of the stack with no layer, for an unknown cause. So the zero of these shifts is unsure by about that much, and those from the blank were mostly more negative than the measured ones.", "threshold_shift_of_all_cells_V": {"mean": -0.923, "standard_error": 0.083, "cells": 128, "mean_from_the_stack_with_no_layer": -0.659}, "r2SCAN": {"vacuum_step_hafnia_less_silica_eV": -0.576, "slab_gap_eV": 3.757, "highest_filled_state_shares": {"O": 0.95, "Si": 0.0, "Hf": 0.05, "Ge": 0.0, "Sr": 0.0}, "lowest_empty_state_shares": {"O": 0.61, "Si": 0.1, "Hf": 0.04, "Ge": 0.19, "Sr": 0.06}, "threshold_shift_V": -1.042, "largest_force_left_eV_per_angstrom": 0.071, "dopants": {"Ge": {"effective_coordination_number": 4.29, "oxygen_bond_angstrom": 1.786, "share_of_its_oxygens_on_Si": 0.78, "share_of_its_oxygens_on_Hf": 0.22}, "Sr": {"effective_coordination_number": 5.48, "oxygen_bond_angstrom": 2.545, "share_of_its_oxygens_on_Si": 0.6, "share_of_its_oxygens_on_Hf": 0.48}}, "Si_O_Si_bridges": 39, "oxygens_on_one_Si": 18, "O_O_bonds": 0}, "structure_from_the_learned_potentials": {"cell_angstrom": [10.5, 10.5, 29.0], "elements": "O O O O Si O Si O O O O O Si O O Si Si Si O Si Si O O O Si O Si O O Si O O O Si O O O O O Si Si O O Si O O O O O Si Si O O O O O O Si Si O Si O O O Si Si O O Si O O Si O O Hf Hf O O O O O O O O O Hf Hf O Hf O Hf Hf Hf Hf O O Hf O Hf O O O O O O O O Hf Hf O Hf Hf Hf O O O Hf O O O O O O Hf O Hf O O O O O O Hf Hf O O O Hf O O O O Hf Hf Ge Sr Sr Sr Sr O O O Ge O O O O O Sr Sr O O", "tags": "101100001101111010111001000011101101111100010001011101000000111001010010112112121122211212111222212212111212222211222221211211111212212111122212111111111111111111", "positions_angstrom": [[5.106, 9.856, 11.783], [8.443, 6.073, 7.786], [7.735, 5.139, 10.174], [2.611, 9.374, 12.065], [9.724, 2.888, 8.267], [2.887, 0.908, 7.972], [4.263, 3.494, 6.94], [10.034, 6.24, 5.776], [0.927, 8.883, 9.997], [0.914, 9.948, 14.03], [4.219, 4.968, 6.273], [9.813, 6.633, 10.265], [3.428, 1.826, 9.229], [4.089, 5.292, 10.638], [7.767, 3.613, 17.981], [7.697, 0.242, 5.797], [4.14, 4.683, 12.145], [8.454, 5.959, 6.153], [6.852, 1.081, 11.838], [4.239, 3.677, 16.465], [9.776, 6.208, 14.951], [3.634, 6.554, 8.134], [2.22, 6.694, 5.97], [2.603, 4.808, 12.876], [1.938, 1.7, 6.885], [7.77, 4.581, 5.562], [6.352, 8.117, 6.056], [4.83, 7.526, 5.912], [8.514, 7.063, 14.44], [5.853, 0.35, 10.776], [0.483, 0.521, 11.611], [3.028, 2.708, 6.184], [8.916, 8.859, 9.01], [8.94, 5.544, 9.261], [8.655, 2.882, 7.08], [9.826, 1.932, 9.663], [4.361, 7.682, 13.035], [9.319, 1.809, 16.396], [3.27, 5.014, 16.574], [0.578, 1.906, 10.738], [7.491, 9.409, 8.44], [9.236, 10.458, 5.353], [0.541, 7.594, 7.871], [1.084, 9.768, 12.464], [6.641, 9.567, 5.324], [3.904, 3.24, 8.532], [10.012, 4.357, 8.902], [6.687, 9.98, 9.71], [6.643, 8.289, 7.639], [3.457, 6.562, 9.783], [7.046, 0.827, 13.466], [4.638, 3.154, 12.424], [7.672, 0.173, 7.431], [2.13, 2.017, 10.208], [0.144, 10.117, 7.638], [0.609, 8.67, 5.47], [5.844, 3.1, 6.768], [0.024, 8.908, 8.719], [0.727, 7.261, 6.27], [7.322, 1.73, 5.245], [0.625, 7.443, 10.741], [1.928, 6.535, 10.446], [4.112, 7.928, 10.347], [1.306, 0.767, 5.713], [0.179, 10.134, 6.008], [4.072, 8.657, 11.822], [0.671, 2.4, 7.686], [5.972, 1.805, 14.258], [3.73, 6.478, 6.537], [7.495, 7.1, 5.511], [4.722, 1.221, 9.991], [7.357, 3.101, 6.151], [4.981, 5.4, 20.078], [4.891, 3.818, 17.995], [7.388, 7.116, 23.327], [1.133, 3.33, 19.68], [8.566, 1.349, 13.808], [8.535, 1.866, 23.755], [10.428, 5.439, 13.514], [8.862, 3.617, 21.942], [8.249, 0.066, 18.301], [2.571, 7.434, 18.52], [3.285, 5.362, 23.752], [0.888, 3.613, 21.749], [0.848, 8.865, 23.708], [3.633, 0.321, 19.152], [9.052, 5.267, 18.23], [8.537, 8.864, 23.755], [6.248, 3.592, 19.556], [6.136, 3.618, 21.742], [9.177, 8.724, 18.49], [1.693, 8.34, 16.916], [1.034, 6.835, 19.728], [7.388, 3.616, 23.328], [3.291, 8.869, 23.751], [6.095, 8.867, 23.696], [4.727, 8.868, 22.222], [7.396, 1.933, 19.827], [9.979, 8.866, 22.233], [3.29, 1.866, 23.751], [10.148, 5.332, 20.052], [3.607, 3.616, 21.934], [4.876, 1.779, 20.112], [10.361, 8.607, 20.047], [2.224, 5.101, 19.595], [3.611, 7.116, 21.942], [5.369, 4.181, 15.386], [4.727, 1.868, 22.222], [7.39, 0.115, 23.328], [0.846, 1.867, 23.71], [9.978, 1.867, 22.234], [2.14, 3.614, 23.332], [6.539, 0.066, 19.644], [2.625, 10.095, 17.54], [8.86, 7.119, 21.937], [6.09, 5.367, 23.699], [2.14, 7.116, 23.333], [6.137, 7.114, 21.74], [0.889, 7.119, 21.748], [5.316, 6.921, 17.902], [3.61, 0.119, 21.935], [0.58, 2.998, 14.438], [5.304, 0.299, 18.035], [2.145, 0.116, 23.334], [2.304, 1.921, 19.008], [6.491, 7.007, 19.531], [7.504, 5.283, 19.715], [10.118, 1.977, 20.076], [9.33, 4.976, 15.952], [0.843, 5.37, 23.7], [10.453, 9.476, 17.056], [8.533, 5.369, 23.752], [4.724, 5.366, 22.224], [3.79, 5.729, 18.41], [6.094, 1.869, 23.695], [4.744, 9.255, 20.07], [8.024, 7.08, 17.992], [9.087, 2.994, 14.879], [7.467, 8.754, 19.844], [8.863, 0.116, 21.942], [0.889, 0.115, 21.753], [6.138, 0.115, 21.742], [8.922, 2.006, 18.438], [9.974, 5.369, 22.228], [5.849, 3.539, 13.776], [2.14, 7.198, 13.782], [4.667, 0.051, 15.705], [1.349, 1.5, 16.549], [7.744, 6.008, 12.285], [7.585, 3.948, 13.769], [10.456, 3.577, 18.08], [3.592, 2.275, 16.104], [0.994, 4.047, 13.102], [0.478, 7.172, 15.463], [3.219, 8.161, 15.681], [0.397, 3.248, 11.687], [0.378, 8.167, 12.21], [0.025, 6.934, 18.014], [5.33, 6.819, 15.243], [9.181, 9.518, 14.913], [6.818, 9.912, 14.196], [5.363, 5.331, 13.061]]}, "structure_after_r2SCAN": {"cell_angstrom": [10.5, 10.5, 29.0], "elements": "O O O O Si O Si O O O O O Si O O Si Si Si O Si Si O O O Si O Si O O Si O O O Si O O O O O Si Si O O Si O O O O O Si Si O O O O O O Si Si O Si O O O Si Si O O Si O O Si O O Hf Hf O O O O O O O O O Hf Hf O Hf O Hf Hf Hf Hf O O Hf O Hf O O O O O O O O Hf Hf O Hf Hf Hf O O O Hf O O O O O O Hf O Hf O O O O O O Hf Hf O O O Hf O O O O Hf Hf Ge Sr Sr Sr Sr O O O Ge O O O O O Sr Sr O O", "tags": "101100001101111010111001000011101101111100010001011101000000111001010010112112121122211212111222212212111212222211222221211211111212212111122212111111111111111111", "positions_angstrom": [[4.992, 9.943, 11.732], [8.443, 6.073, 7.786], [7.712, 5.117, 10.136], [2.604, 9.221, 12.101], [9.724, 2.888, 8.267], [2.887, 0.908, 7.972], [4.263, 3.494, 6.94], [10.034, 6.24, 5.776], [0.925, 8.87, 9.993], [0.961, 9.982, 14.044], [4.219, 4.968, 6.273], [9.81, 6.633, 10.236], [3.415, 1.831, 9.212], [4.017, 5.196, 10.562], [7.594, 3.241, 17.652], [7.697, 0.242, 5.797], [4.059, 4.497, 12.035], [8.454, 5.959, 6.153], [6.856, 1.079, 11.674], [4.06, 3.342, 16.22], [9.722, 6.041, 14.758], [3.634, 6.554, 8.134], [2.22, 6.694, 5.97], [2.537, 4.586, 12.76], [1.938, 1.7, 6.885], [7.77, 4.581, 5.562], [6.352, 8.117, 6.056], [4.83, 7.526, 5.912], [8.456, 6.923, 14.313], [5.811, 0.342, 10.696], [0.531, 0.453, 11.577], [3.028, 2.708, 6.184], [8.916, 8.871, 9.007], [8.934, 5.538, 9.26], [8.655, 2.882, 7.08], [9.806, 1.862, 9.605], [4.504, 7.703, 13.049], [9.184, 1.435, 16.123], [3.026, 4.616, 16.36], [0.556, 1.826, 10.685], [7.491, 9.409, 8.44], [9.236, 10.458, 5.353], [0.541, 7.594, 7.871], [1.107, 9.724, 12.485], [6.641, 9.567, 5.324], [3.904, 3.24, 8.532], [10.012, 4.357, 8.902], [6.626, 9.885, 9.696], [6.643, 8.289, 7.639], [3.444, 6.528, 9.783], [7.076, 0.711, 13.269], [4.61, 2.98, 12.25], [7.672, 0.173, 7.431], [2.124, 1.992, 10.194], [0.144, 10.117, 7.638], [0.609, 8.67, 5.47], [5.844, 3.1, 6.768], [0.024, 8.908, 8.719], [0.727, 7.261, 6.27], [7.322, 1.73, 5.245], [0.596, 7.446, 10.755], [1.93, 6.561, 10.498], [4.162, 7.856, 10.371], [1.306, 0.767, 5.713], [0.179, 10.134, 6.008], [4.114, 8.625, 11.828], [0.671, 2.4, 7.686], [5.988, 1.626, 14.114], [3.73, 6.478, 6.537], [7.495, 7.1, 5.511], [4.74, 1.224, 9.879], [7.357, 3.101, 6.151], [4.801, 5.016, 19.807], [4.693, 3.443, 17.748], [7.2, 6.731, 23.043], [0.941, 2.96, 19.392], [8.593, 1.235, 13.553], [8.348, 1.481, 23.47], [10.388, 5.332, 13.331], [8.674, 3.232, 21.658], [8.055, -0.312, 18.001], [2.394, 7.087, 18.312], [3.098, 4.977, 23.468], [0.7, 3.228, 21.465], [0.661, 8.48, 23.423], [3.484, -0.014, 18.864], [8.871, 4.912, 17.962], [8.349, 8.479, 23.471], [6.073, 3.21, 19.274], [5.948, 3.233, 21.458], [8.993, 8.348, 18.213], [1.597, 8.043, 16.713], [0.824, 6.462, 19.457], [7.2, 3.231, 23.044], [3.104, 8.484, 23.467], [5.907, 8.482, 23.412], [4.54, 8.483, 21.937], [7.226, 1.563, 19.535], [9.791, 8.481, 21.948], [3.103, 1.481, 23.466], [9.958, 4.948, 19.774], [3.419, 3.231, 21.65], [4.713, 1.41, 19.821], [10.158, 8.228, 19.78], [2.022, 4.734, 19.336], [3.424, 6.732, 21.658], [5.223, 3.936, 15.226], [4.539, 1.483, 21.937], [7.203, -0.27, 23.044], [0.659, 1.482, 23.425], [9.791, 1.482, 21.95], [1.953, 3.23, 23.047], [6.369, -0.312, 19.362], [2.486, 9.797, 17.252], [8.672, 6.734, 21.652], [5.903, 4.982, 23.415], [1.953, 6.731, 23.048], [5.95, 6.73, 21.456], [0.702, 6.734, 21.464], [5.1, 6.558, 17.68], [3.423, -0.266, 21.65], [0.47, 2.857, 14.328], [5.152, -0.053, 17.738], [1.958, -0.27, 23.049], [2.146, 1.59, 18.722], [6.312, 6.631, 19.271], [7.325, 4.899, 19.432], [9.942, 1.596, 19.781], [9.257, 4.786, 15.723], [0.655, 4.985, 23.416], [10.319, 9.149, 16.87], [8.345, 4.984, 23.467], [4.537, 4.98, 21.939], [3.578, 5.349, 18.178], [5.907, 1.484, 23.411], [4.57, 8.901, 19.776], [7.806, 6.71, 17.702], [8.977, 2.802, 14.76], [7.293, 8.377, 19.572], [8.676, -0.269, 21.658], [0.702, -0.27, 21.468], [5.951, -0.27, 21.458], [8.746, 1.624, 18.154], [9.787, 4.984, 21.943], [5.781, 3.349, 13.638], [2.195, 6.961, 13.596], [4.584, -0.226, 15.371], [1.227, 1.157, 16.227], [7.498, 5.97, 12.234], [7.492, 3.819, 13.639], [10.269, 3.219, 17.788], [3.48, 1.94, 15.767], [0.902, 3.906, 13.01], [0.461, 6.971, 15.232], [3.161, 7.809, 15.536], [0.305, 3.162, 11.582], [0.34, 8.169, 12.223], [-0.18, 6.574, 17.748], [5.351, 6.578, 15.213], [9.151, 9.39, 14.729], [6.876, 9.757, 13.905], [5.212, 5.185, 12.98]]}, "run_times": ["melt and quench of 2 cells with the learned potential PET-MAD, 64 runs (162 atoms): 2,434 to 6,188 s each on 4 vCPUs (AMD EPYC, Intel Xeon).", "r²SCAN relaxation, 128 runs (162 atoms): 106 to 1,242 s each on 16 vCPUs (AMD EPYC, Intel Xeon).", "HSE06 single point, 4 runs (162 atoms): 413 to 866 s each on 16 vCPUs (AMD EPYC, Intel Xeon)."]}